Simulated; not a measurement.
{"formula": "KP2TeO8", "space_group": "P-3", "property": "Bader charges", "method": {"name": "r²SCAN, with Bader's analysis of the density", "program": "our DFT code", "known_error": "In our tests on over 100 crystals, our DFT code's and VASP's mean charges of an element differed by 0.01 e in the median, and by about 0.3 e at most, in perchlorates, where our DFT code's match a calculation with all the electrons."}, "notes": ["Sites are numbered by element in the order of the structure's list, and are given only where an element's atoms differ by 0.05 e or more.", "A Bader charge is not an oxidation state: in a salt it's usually smaller, and in an alloy it also counts how the atoms share the space.", "Our own script averages the atoms' charges, and gives any maximum of the density on a bond between two like atoms of a non-metal or metalloid to those atoms.", "The values leave out spin–orbit coupling.", "The remaining notes are on the crystal's structure and ground state.", "r²SCAN can choose the wrong magnetic order, or give one to a crystal that really has none."], "caution": "The crystal's structure or ground state is in some doubt; see the notes after the results.", "values": {"mean_charges_e": {"K": 0.92, "P": 3.85, "Te": 2.96, "O": -1.45}, "charges_of_unlike_sites_e": {"O1": -1.51, "O2": -1.43}, "mean_basin_volumes_Å3": {"K": 21.9, "P": 3.0, "Te": 11.0, "O": 16.4}}, "structure": {"cell": {"a": 4.841, "c": 8.593}, "sites": [["K", "1a", 0, 0, 0], ["P", "2d", "1/3", "2/3", 0.2871], ["Te", "1b", 0, 0, 0.5], ["O", "2d", "1/3", "2/3", 0.1148], ["O", "6g", 0.0442, 0.3552, 0.3545]], "relaxed_in": "r²SCAN", "starting_structure": "a calculated one from the Alexandria database"}, "ground_state": {"method": "r²SCAN", "program": "our DFT code", "energy_above_hull_meV_per_atom": 59, "magnetic_order": "ferromagnetic", "kind_of_order_is_decided_in_this_method": false}, "notes_on_the_results": {"notes": ["The basins leave out 3% of the cell, where the density is under 0.001 electrons per bohr³.", "The remaining notes are on the crystal's structure and ground state.", "The magnetic order is undecided, since a rougher run with opposed spins, which are slight within the atomic spheres, ended near or below parallel spins and wasn't followed up.", "In r²SCAN, a gap as narrow as this crystal's is often half the real one, or less.", "By the formula's charges, its Te has a partly filled s shell, so in the real crystal those ions may split into two valences, and have no moments. In our tests the lowest forms of BaBiO₃, SrBiO₃ and BiO₂ had two Bi sites and no moments."]}, "run_times": {"this_property": ["Our DFT code, r²SCAN single point with Bader charges (12 atoms, 243 k-points, spin-polarised): 18 s on 16 vCPUs (Intel Xeon)."]}}